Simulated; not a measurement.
{"formula": "La8CuSn2", "space_group": "C2/m", "property": "Mössbauer parameters", "of": {"nucleus": "119Sn"}, "method": {"name": "r²SCAN", "program": "dft", "known_error": "In our tests its isomer shifts missed 27 measured ones by 0.12 mm/s on average, and its splittings were typically a quarter off, and too large for tin(II)."}, "notes": ["The parameters are for atoms at rest. Velocities are for the γ ray of 23.87 keV. The splitting has the sign of eQVzz, for the excited level's tabulated quadrupole moment Q of −132 mb (Stone, IAEA, INDC(NDS)-0833, 2021).", "The isomer shift is against CaSnO₃ or SnO₂, from the density at the nucleus by a straight line that is fitted to the measured shifts of 27 sites. How well it ranks similar crystals hasn't been tested.", "Spin–orbit coupling is left out, which can move the gradients at and beside Sn. In our tests it moved some heavy elements' by next to nothing, and Bi's in Bi₂Se₃ by over half."], "values": {"sites": {"Sn": {"isomer_shift_mm_per_s": 1.84, "quadrupole_splitting_mm_per_s": -0.51, "Vzz_1e21_V_per_m2": 5.6, "asymmetry": 0.79, "Vzz_axis": "at 76° to its shortest bond (to La)"}}}, "structure": {"cell": {"a": 20.18, "b": 5.293, "c": 6.981, "beta": 107.91}, "sites": [["La", "4i", 0.0884, 0, 0.454], ["La", "4i", 0.1512, 0, 0.9875], ["La", "4i", 0.2821, 0, 0.7004], ["La", "4i", 0.4883, 0, 0.2088], ["Cu", "2a", 0, 0, 0], ["Sn", "4i", 0.3257, 0, 0.272]], "relaxed_in": "r²SCAN", "starting_structure": "a calculated one from the Alexandria database"}, "ground_state": {"method": "r²SCAN", "program": "dft", "energy_above_hull_meV_per_atom": 32, "magnetic_order": "none"}, "notes_on_the_results": {"notes": ["By Löwdin's projections, Sn's valence shell holds 1.35 s and 3.01 p electrons, of which the p orbital along the axis of Vzz holds 1.00 electrons, and the two across it 1.01 each on average. These counts move charge from anions to cations, so they compare only between sites with like neighbours, and to about 0.03 electron. In our tests an imbalance of under 0.2 electron followed the gradient poorly. In a few test crystals an s electron was worth about +3.6 mm/s of shift, and a p electron −0.4."]}, "run_times": {"this_property": ["r²SCAN single point with electric field gradients, 2 runs (11 atoms): 18 s (240 k-points) and 31 s (576 k-points) on 16 vCPUs (AMD EPYC).", "r²SCAN single point (11 atoms, 240 k-points): 22 s on 16 vCPUs (AMD EPYC).", "Together these used 19 vCPU-minutes."]}}